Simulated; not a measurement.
{"fragment": "I", "formula": "I", "covered_by": "I*, 6 in the cell, or 5.1 a nm²", "face": "CoSi(100)", "about": "Part of a network of reactions for the thermal atomic layer deposition of CoSi on itself. The slab was cut from the crystal at rev-vdW-DF2's lattice (a = 4.419 Å), and is 7.5 Å thick, with its lowest 50% of atoms held and Co and Si outermost. In rev-vdW-DF2 it had the lowest surface energy, by only 1 to 3%, of 29 endings of 6 low-index faces that aren't polar, each in its smallest cell, at chemical potentials midway between those of the film's equilibria with its two neighbouring solids. In rev-vdW-DF2's tests of this slab with Cl, CO and an adatom, a finer k-mesh than the energies' moved an energy of adsorption by up to 0.008 eV (0.5%), a wider cell (where the site was the same) by 0.005 eV (0.3%), and more held layers by 0.01 eV (0.7%), where the percentages are of those energies' mean size. The clean slab has no moment in rev-vdW-DF2, but r²SCAN+rVV10 has a magnetic state that is 20 meV an atom lower, which isn't used.", "method": "Plane-wave PAW DFT in our DFT code. rev-vdW-DF2 made the structures and vibrations, from starts that learned potentials proposed, and r²SCAN+rVV10, optB88-vdW and RPBE are single points on those structures. optB88-vdW is close kin to rev-vdW-DF2, so their agreement shows little. RPBE has no dispersion, so it binds large fragments too weakly, to the slab and to each other. A star marks what is adsorbed. Energies are electronic, with no zero-point energy unless they say so. PET-MAD ran with D3 dispersion. The slab is Co48Si48, with its lowest 48 atoms held, in a cell of 1.17 nm² by 22.5 Å, with a dipole correction. Its k-mesh is 2×2 shifted for structures and 3×3 for energies, which are extrapolated from a Gaussian smearing of 0.2 eV. Each energy had a search for lower electronic states. rev-vdW-DF2's also tested for a magnet, and the other methods have spin only where it found one. In a bond or a structure the slab's atoms are marked (s) and the layer's (l), and z is from the slab's highest atom under the layer alone. Atoms count as bonded within 1.22 times the sum of their covalent radii plus 0.1 Å, and hollows of different stacking aren't told apart. Wavenumbers are with the slab held still, so by the reduced mass the stretch of a bond to one of its atoms is too low, by up to about half where that atom is much the lighter. The layer is held still too, so the stretch of a heavy atom's bond to one of its light atoms can be several times too low. The layer's copies are spectators, and whatever the equation names is added to them. Every structure has that same count, which stay whole on the slab but are arranged anew, and its energy is taken against the layer alone, as its own search arranged it, which needn't be the lowest way. What is added can squeeze the spectators into the rest of a small cell, which can cost more than on a wide face at this coverage. Only a metal atom that is added, bare or in a complex, may bond to spectators, and not if one of its ligands is their like. Any other bond to one counts as another species, and so as another step. Whether such a layer would form, or last at a process's temperature, isn't tested here.", "the_layer_alone_in_rev-vdW-DF2": {"copies_by_their_bonds": {"I to 1 Co and 1 Si": 6}}, "known_errors": ["Against 9 binding energies of H, O and small molecules on Ru, Rh and Ir, derived from measurements, the mean absolute error was 0.33 eV (29% of the mean size) in rev-vdW-DF2, 0.49 (43%) in r²SCAN+rVV10, 0.33 (29%) in optB88-vdW and 0.29 (25%) in RPBE. In rev-vdW-DF2, all of them were too strong. RPBE's error is mostly that of NH₃ and two alkanes, which it binds too weakly or not at all. In rev-vdW-DF2, 7 differences between them of over 0.2 eV (0.61 on average) were 25% off, and 100% had the right sign. So rev-vdW-DF2 missed our pass mark (0.2 eV and 25%, with differences under 50% off and 85% right in sign). Trends between faces are barely tested. No measured case had a halogen, a precursor or a large ligand, or was on Mo or a compound.", "That check is of clean faces. Among spectators only two values were checked, water's binding among O on Ru and CO's barrier to burning among O on Rh (with 0.44 of a layer, against the measured 0.5), and the mean absolute error was 0.18 eV (20% of the mean size) in rev-vdW-DF2, 0.33 (37%) in r²SCAN+rVV10, 0.18 (21%) in optB88-vdW and 0.27 (30%) in RPBE. These are too few for a pass.", "A lower arrangement may exist. A fragment that is no step's reactant has seldom had such a start.", "Of 161 random states and tops on covered faces, a search twice as long from another seed found one lower by over 0.1 eV for 29 (18%), by 1.12 eV at most, and only a higher one for 25. It found one for 1 of the 2 that had none.", "In 14 random cases with no spin in the narrower cells, VASP's r²SCAN+rVV10 gave the saddles' heights over their two ends within 0.008 eV of this program's on average (1.0% of their mean size), and 0.04 eV at worst."], "search": "The learned potential PET-MAD relaxed 68 starts, and then 32 changes to the lowest. Some were set aside, as it bonded to a spectator (12 starts). Another learned potential relaxed the lowest again. DFT relaxed 6 of the proposed structures.", "reaction": "I(g) → I*", "its_energy_eV": {"covered": {"rev-vdW-DF2": -1.42, "r²SCAN+rVV10": -1.35, "optB88-vdW": -1.34, "RPBE": -0.44, "range": "0.98 eV, 86% of their mean size (0.08 eV without RPBE)", "signs": "agree"}, "clean": {"rev-vdW-DF2": -2.7, "r²SCAN+rVV10": -2.79, "optB88-vdW": -2.69, "RPBE": -2.19}}, "rise_from_the_clean_face_eV": {"rev-vdW-DF2": 1.29, "r²SCAN+rVV10": 1.44, "optB88-vdW": 1.35, "RPBE": 1.75, "range": "0.46 eV, 32% of their mean size (0.15 eV without RPBE)", "signs": "agree"}, "in_rev-vdW-DF2": {"bonded": "I to 1 Co and 1 Si", "bonded_on_the_clean_face": "I to 1 Co and 1 Si", "bonds_to_the_slab_Å": {"I1–Co(s)": [2.52], "I1–Si(s)": [2.85]}, "bader_charge_e": -0.22, "work_function_eV": {"the_layer_alone": 5.25, "with_it": 5.14}, "wavenumbers_cm-1": "37 55 124", "to_the_nearest_spectators_Å": ["I1–I(l) 3.88", "I1–I(l) 4.15", "I1–I(l) 4.26"], "structure_Å": "I1 0.00 0.00 2.34; Si(s) -1.37 0.85 -0.02; Co(s) 0.76 -0.18 -0.06; I(l) -2.14 3.24 2.44; I(l) -2.09 -3.58 2.42; I(l) 3.13 -2.90 2.31"}, "run_times": ["a search for a fragment's layers with the learned potential PET-MAD (108 atoms): 1,968 s on 16 vCPUs (AMD EPYC).", "anneals by molecular dynamics, and relaxations with a learned potential, and not DFT, 2 runs (102 to 103 atoms): 133 to 140 s each on one shared H100.", "relaxations with a learned potential, and not DFT, 3 runs (102 to 103 atoms): 1 to 2 s each on one shared H100.", "rev-vdW-DF2 relaxation of a slab in our DFT code, 15 runs (102 to 103 atoms): 32 to 336 s each on 16 vCPUs (AMD EPYC, Intel Xeon).", "rev-vdW-DF2 single point on a slab in our DFT code, with a search for lower electronic states, 5 runs (102 to 103 atoms): 55 to 627 s each on 16 vCPUs (AMD EPYC, Intel Xeon).", "a search for a fragment's poses with the learned potential PET-MAD (97 atoms): 47 s on 16 vCPUs (AMD EPYC).", "a search for a fragment's poses among spectators with the learned potential PET-MAD (103 atoms): 417 s on 16 vCPUs (Intel Xeon).", "r²SCAN+rVV10 single point on a slab in our DFT code, with a search for lower electronic states, 2 runs (102 to 103 atoms): 147 to 220 s each on 16 vCPUs (AMD EPYC).", "optB88-vdW single point on a slab in our DFT code, with a search for lower electronic states, 2 runs (102 to 103 atoms): 56 to 146 s each on 16 vCPUs (AMD EPYC, Intel Xeon).", "RPBE single point on a slab in our DFT code, with a search for lower electronic states, 2 runs (102 to 103 atoms): 39 to 61 s each on 16 vCPUs (AMD EPYC).", "rev-vdW-DF2 force constants of an adsorbate by finite differences in our DFT code (103 atoms): 112 s on 16 vCPUs (Intel Xeon)."]}